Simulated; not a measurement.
{"material": "amorphous B₁O₀.₃₃N₀.₇₈ on GaN", "family": "amorphous insulators on GaN and silicon carbide", "design": {"channel": "GaN", "host": "B", "guest": null, "share": 0.1, "nitrogen": 0.7}, "what": "one periodic stack of amorphous B₁O₀.₃₃N₀.₇₈ and GaN(0001), with two interfaces", "formula": "Ga120B75H18N183O27", "method": "Quenched from the melt with the learned potential PET-MAD, and partly relaxed in r²SCAN with the channel's inner planes held. The barriers use this stack's line-up, HSE06 edges for the channel, and dielectric-dependent PBE0 edges for the vibrating glass. The channel is two mirrored halves, whose backs are capped with hydrogen and face each other across a gap.", "check_against_measurements": {"summary": "Barriers for holes were compared with 18 photoemission values from three groups, mostly of simple oxides on GaN. A change of insulator within one group's values was 0.63 eV off, against 1.03 eV for predicting no change, but among the metal oxides alone it was hardly better than predicting no change. Barriers for electrons failed the same check (1.6 eV off, no better than no change), and oxynitrides, the interface's own dipole and the other properties are unchecked.", "properties": {"barrier for holes": {"bar": "missed, with an error in a change of 0.63 eV, where 0.5 was allowed and predicting no change gives 1.03", "least_change_taken_as_resolved": "0.65 eV"}}, "failed": {"barrier for electrons": "an error in a change of 1.63 eV, against a bar of 0.50 and 1.60 for predicting no change"}}, "known_limit": "Against 12 measured cases on GaN and SiC, ten of this method's conduction edges were within about 0.8 eV, as often high as low. MgO's was about 3 eV too low, and that of an oxide of Al and Ti 1.5 eV too high. So a change in the barrier for electrons between insulators was no better than predicting none.", "caveats": ["By our own rule, a cell is partly crystallised if its cations' strongest Bragg peak is over half a perfect crystal's. Glassy ones have 0.15 to 0.4 of it, and some lie between.", "The hybrid's gaps of these glasses can miss those of real films by about 2 eV either way. Silica's is 9.9 eV against a measured 8.9 (Afanas'ev and Stesmans, 2000), and MgO's barriers on GaN are 2.3 eV for holes and 0.1 for electrons, against a measured 1.2 and 2.8 (Supardan and colleagues, 2019)."], "quench_ps": 13.8, "partly_crystallised": false, "strongest_bragg_peak_of_the_cations": 0.137, "barriers_ev": {"electrons": null, "holes": null}, "r2scan_gap_at_one_k_point_ev": 0.039, "largest_force_left_ev_angstrom": 0.069, "structure_from_learned_potential": {"lattice_angstrom": [[9.567, 5.524, 0.0], [-9.567, 5.524, 0.0], [0.0, 0.0, 47.433]], "sites_fractional": [["Ga", 0.0047, 0.495, 0.5864], ["Ga", 0.1757, 0.8295, 0.5946], ["Ga", 0.0095, 0.9958, 0.592], ["Ga", 0.1723, 0.3377, 0.593], ["Ga", 0.3391, 0.6612, 0.5899], ["Ga", 0.3312, 0.1563, 0.5898], ["Ga", 0.4907, 0.4858, 0.5934], ["Ga", 0.6716, 0.8278, 0.5853], ["Ga", 0.5144, 0.0001, 0.5886], ["Ga", 0.665, 0.3249, 0.5925], ["Ga", 0.8437, 0.6722, 0.5941], ["Ga", 0.8448, 0.1639, 0.5892], ["N", 0.1706, 0.6638, 0.5784], ["N", 0.3421, 0.9925, 0.5773], ["N", 0.1679, 0.168, 0.5788], ["N", 0.3358, 0.4951, 0.576], ["N", 0.5054, 0.8297, 0.5774], ["N", 0.5019, 0.3268, 0.5792], ["N", 0.6679, 0.657, 0.5805], ["N", 0.8383, 0.9938, 0.5769], ["N", 0.6786, 0.1709, 0.5771], ["N", 0.8338, 0.4975, 0.582], ["N", 0.0106, 0.8305, 0.5785], ["N", 0.0031, 0.3305, 0.5756], ["Ga", 0.1682, 0.6683, 0.5364], ["Ga", 0.3335, 0.9984, 0.5364], ["Ga", 0.1664, 0.1677, 0.537], ["Ga", 0.3329, 0.4983, 0.5361], ["Ga", 0.4994, 0.8327, 0.5354], ["Ga", 0.4997, 0.3327, 0.537], ["Ga", 0.6662, 0.6632, 0.5368], ["Ga", 0.8353, 0.0004, 0.5355], ["Ga", 0.6684, 0.1681, 0.5359], ["Ga", 0.8324, 0.4996, 0.5368], ["Ga", 0.0022, 0.8335, 0.5372], ["Ga", 0.001, 0.3324, 0.5352], ["N", 0.0, 0.5, 0.5233], ["N", 0.1667, 0.8333, 0.5233], ["N", 0.0, 0.0, 0.5233], ["N", 0.1667, 0.3333, 0.5233], ["N", 0.3333, 0.6667, 0.5233], ["N", 0.3333, 0.1667, 0.5233], ["N", 0.5, 0.5, 0.5233], ["N", 0.6667, 0.8333, 0.5233], ["N", 0.5, 0.0, 0.5233], ["N", 0.6667, 0.3333, 0.5233], ["N", 0.8333, 0.6667, 0.5233], ["N", 0.8333, 0.1667, 0.5233], ["Ga", 0.0, 0.5, 0.482], ["Ga", 0.1667, 0.8333, 0.482], ["Ga", 0.0, 0.0, 0.482], ["Ga", 0.1667, 0.3333, 0.482], ["Ga", 0.3333, 0.6667, 0.482], ["Ga", 0.3333, 0.1667, 0.482], ["Ga", 0.5, 0.5, 0.482], ["Ga", 0.6667, 0.8333, 0.482], ["Ga", 0.5, 0.0, 0.482], ["Ga", 0.6667, 0.3333, 0.482], ["Ga", 0.8333, 0.6667, 0.482], ["Ga", 0.8333, 0.1667, 0.482], ["N", 0.1667, 0.6667, 0.4685], ["N", 0.3333, 1.0, 0.4685], ["N", 0.1667, 0.1667, 0.4685], ["N", 0.3333, 0.5, 0.4685], ["N", 0.5, 0.8333, 0.4685], ["N", 0.5, 0.3333, 0.4685], ["N", 0.6667, 0.6667, 0.4685], ["N", 0.8333, 1.0, 0.4685], ["N", 0.6667, 0.1667, 0.4685], ["N", 0.8333, 0.5, 0.4685], ["N", 0.0, 0.8333, 0.4685], ["N", 1.0, 0.3333, 0.4685], ["Ga", 0.1667, 0.6667, 0.4273], ["Ga", 0.3333, 1.0, 0.4273], ["Ga", 0.1667, 0.1667, 0.4273], ["Ga", 0.3333, 0.5, 0.4273], ["Ga", 0.5, 0.8333, 0.4273], ["Ga", 0.5, 0.3333, 0.4273], ["Ga", 0.6667, 0.6667, 0.4273], ["Ga", 0.8333, 1.0, 0.4273], ["Ga", 0.6667, 0.1667, 0.4273], ["Ga", 0.8333, 0.5, 0.4273], ["Ga", 0.0, 0.8333, 0.4273], ["Ga", 1.0, 0.3333, 0.4273], ["N", 0.0, 0.5, 0.4138], ["N", 0.1667, 0.8333, 0.4138], ["N", 0.0, 0.0, 0.4138], ["N", 0.1667, 0.3333, 0.4138], ["N", 0.3333, 0.6667, 0.4138], ["N", 0.3333, 0.1667, 0.4138], ["N", 0.5, 0.5, 0.4138], ["N", 0.6667, 0.8333, 0.4138], ["N", 0.5, 0.0, 0.4138], ["N", 0.6667, 0.3333, 0.4138], ["N", 0.8333, 0.6667, 0.4138], ["N", 0.8333, 0.1667, 0.4138], ["Ga", 0.0, 0.5, 0.3725], ["Ga", 0.1667, 0.8333, 0.3725], ["Ga", 0.0, 0.0, 0.3725], ["Ga", 0.1667, 0.3333, 0.3725], ["Ga", 0.3333, 0.6667, 0.3725], ["Ga", 0.3333, 0.1667, 0.3725], ["Ga", 0.5, 0.5, 0.3725], ["Ga", 0.6667, 0.8333, 0.3725], ["Ga", 0.5, 0.0, 0.3725], ["Ga", 0.6667, 0.3333, 0.3725], ["Ga", 0.8333, 0.6667, 0.3725], ["Ga", 0.8333, 0.1667, 0.3725], ["N", 0.1667, 0.6667, 0.359], ["N", 0.3333, 1.0, 0.359], ["N", 0.1667, 0.1667, 0.359], ["N", 0.3333, 0.5, 0.359], ["N", 0.5, 0.8333, 0.359], ["N", 0.5, 0.3333, 0.359], ["N", 0.6667, 0.6667, 0.359], ["N", 0.8333, 1.0, 0.359], ["N", 0.6667, 0.1667, 0.359], ["N", 0.8333, 0.5, 0.359], ["N", 0.0, 0.8333, 0.359], ["N", 1.0, 0.3333, 0.359], ["H", 0.3333, 1.0, 0.3375], ["H", 0.1667, 0.1667, 0.3375], ["H", 0.3333, 0.5, 0.3375], ["H", 0.5, 0.8333, 0.3375], ["H", 0.6667, 0.6667, 0.3375], ["H", 0.6667, 0.1667, 0.3375], ["H", 0.8333, 0.5, 0.3375], ["H", 0.0, 0.8333, 0.3375], ["H", 1.0, 0.3333, 0.3375], ["Ga", 0.0087, 0.4916, 0.0001], ["Ga", 0.1686, 0.8327, 0.0036], ["Ga", 0.0032, 0.9994, 0.0012], ["Ga", 0.1826, 0.3413, 0.9995], ["Ga", 0.3279, 0.6747, 0.0029], ["Ga", 0.3333, 0.1827, 0.9961], ["Ga", 0.4816, 0.4896, 0.0005], ["Ga", 0.6495, 0.8275, 0.9976], ["Ga", 0.5018, 0.0092, 0.0013], ["Ga", 0.6704, 0.331, 0.0073], ["Ga", 0.8286, 0.6653, 0.0017], ["Ga", 0.8372, 0.1727, 0.0008], ["N", 0.1594, 0.6637, 0.0153], ["N", 0.3338, 0.0091, 0.0133], ["N", 0.1645, 0.1655, 0.0134], ["N", 0.3323, 0.5124, 0.0159], ["N", 0.4956, 0.8402, 0.0146], ["N", 0.5041, 0.3338, 0.0135], ["N", 0.6565, 0.6608, 0.0112], ["N", 0.8279, 0.9939, 0.0099], ["N", 0.6701, 0.1667, 0.0164], ["N", 0.8393, 0.5006, 0.0113], ["N", 0.9969, 0.8301, 0.0145], ["N", 0.0075, 0.3277, 0.0149], ["Ga", 0.1661, 0.666, 0.0561], ["Ga", 0.3344, 0.0026, 0.0545], ["Ga", 0.167, 0.1668, 0.0547], ["Ga", 0.3325, 0.5012, 0.0561], ["Ga", 0.4996, 0.8343, 0.0553], ["Ga", 0.4982, 0.3323, 0.0555], ["Ga", 0.6643, 0.6661, 0.0542], ["Ga", 0.8323, 0.9989, 0.0539], ["Ga", 0.6668, 0.1649, 0.0568], ["Ga", 0.8361, 0.5015, 0.0554], ["Ga", 0.0002, 0.8336, 0.0557], ["Ga", 0.0015, 0.3323, 0.0553], ["N", 0.0, 0.5, 0.0682], ["N", 0.1667, 0.8333, 0.0682], ["N", 0.0, 0.0, 0.0682], ["N", 0.1667, 0.3333, 0.0682], ["N", 0.3333, 0.6667, 0.0682], ["N", 0.3333, 0.1667, 0.0682], ["N", 0.5, 0.5, 0.0682], ["N", 0.6667, 0.8333, 0.0682], ["N", 0.5, 0.0, 0.0682], ["N", 0.6667, 0.3333, 0.0682], ["N", 0.8333, 0.6667, 0.0682], ["N", 0.8333, 0.1667, 0.0682], ["Ga", 0.0, 0.5, 0.1095], ["Ga", 0.1667, 0.8333, 0.1095], ["Ga", 0.0, 0.0, 0.1095], ["Ga", 0.1667, 0.3333, 0.1095], ["Ga", 0.3333, 0.6667, 0.1095], ["Ga", 0.3333, 0.1667, 0.1095], ["Ga", 0.5, 0.5, 0.1095], ["Ga", 0.6667, 0.8333, 0.1095], ["Ga", 0.5, 0.0, 0.1095], ["Ga", 0.6667, 0.3333, 0.1095], ["Ga", 0.8333, 0.6667, 0.1095], ["Ga", 0.8333, 0.1667, 0.1095], ["N", 0.1667, 0.6667, 0.123], ["N", 0.3333, 1.0, 0.123], ["N", 0.1667, 0.1667, 0.123], ["N", 0.3333, 0.5, 0.123], ["N", 0.5, 0.8333, 0.123], ["N", 0.5, 0.3333, 0.123], ["N", 0.6667, 0.6667, 0.123], ["N", 0.8333, 1.0, 0.123], ["N", 0.6667, 0.1667, 0.123], ["N", 0.8333, 0.5, 0.123], ["N", 0.0, 0.8333, 0.123], ["N", 1.0, 0.3333, 0.123], ["Ga", 0.1667, 0.6667, 0.1643], ["Ga", 0.3333, 1.0, 0.1643], ["Ga", 0.1667, 0.1667, 0.1643], ["Ga", 0.3333, 0.5, 0.1643], ["Ga", 0.5, 0.8333, 0.1643], ["Ga", 0.5, 0.3333, 0.1643], ["Ga", 0.6667, 0.6667, 0.1643], ["Ga", 0.8333, 1.0, 0.1643], ["Ga", 0.6667, 0.1667, 0.1643], ["Ga", 0.8333, 0.5, 0.1643], ["Ga", 0.0, 0.8333, 0.1643], ["Ga", 1.0, 0.3333, 0.1643], ["N", 0.0, 0.5, 0.1778], ["N", 0.1667, 0.8333, 0.1778], ["N", 0.0, 0.0, 0.1778], ["N", 0.1667, 0.3333, 0.1778], ["N", 0.3333, 0.6667, 0.1778], ["N", 0.3333, 0.1667, 0.1778], ["N", 0.5, 0.5, 0.1778], ["N", 0.6667, 0.8333, 0.1778], ["N", 0.5, 0.0, 0.1778], ["N", 0.6667, 0.3333, 0.1778], ["N", 0.8333, 0.6667, 0.1778], ["N", 0.8333, 0.1667, 0.1778], ["Ga", 0.0, 0.5, 0.219], ["Ga", 0.1667, 0.8333, 0.219], ["Ga", 0.0, 0.0, 0.219], ["Ga", 0.1667, 0.3333, 0.219], ["Ga", 0.3333, 0.6667, 0.219], ["Ga", 0.3333, 0.1667, 0.219], ["Ga", 0.5, 0.5, 0.219], ["Ga", 0.6667, 0.8333, 0.219], ["Ga", 0.5, 0.0, 0.219], ["Ga", 0.6667, 0.3333, 0.219], ["Ga", 0.8333, 0.6667, 0.219], ["Ga", 0.8333, 0.1667, 0.219], ["N", 0.1667, 0.6667, 0.2325], ["N", 0.3333, 1.0, 0.2325], ["N", 0.1667, 0.1667, 0.2325], ["N", 0.3333, 0.5, 0.2325], ["N", 0.5, 0.8333, 0.2325], ["N", 0.5, 0.3333, 0.2325], ["N", 0.6667, 0.6667, 0.2325], ["N", 0.8333, 1.0, 0.2325], ["N", 0.6667, 0.1667, 0.2325], ["N", 0.8333, 0.5, 0.2325], ["N", 0.0, 0.8333, 0.2325], ["N", 1.0, 0.3333, 0.2325], ["H", 0.3333, 1.0, 0.254], ["H", 0.1667, 0.1667, 0.254], ["H", 0.3333, 0.5, 0.254], ["H", 0.5, 0.8333, 0.254], ["H", 0.6667, 0.6667, 0.254], ["H", 0.6667, 0.1667, 0.254], ["H", 0.8333, 0.5, 0.254], ["H", 0.0, 0.8333, 0.254], ["H", 1.0, 0.3333, 0.254], ["N", 0.3125, 0.2684, 0.6704], ["B", 0.3391, 0.7441, 0.7759], ["N", 0.6438, 0.8135, 0.742], ["N", 0.1463, 0.5736, 0.9167], ["O", 0.9314, 0.6148, 0.8505], ["B", 0.932, 0.8318, 0.645], ["N", 0.2352, 0.7851, 0.7767], ["N", 0.2135, 0.0139, 0.6937], ["O", 0.2743, 0.0784, 0.8198], ["N", 0.7915, 0.9499, 0.8755], ["N", 0.9571, 0.2187, 0.7446], ["B", 0.5959, 0.9085, 0.7551], ["B", 0.568, 0.0009, 0.8251], ["B", 0.995, 0.1004, 0.8168], ["N", 0.4351, 0.5578, 0.9378], ["N", 0.8151, 0.2182, 0.963], ["B", 0.088, 0.2998, 0.7273], ["B", 0.3436, 0.4358, 0.7415], ["B", 0.089, 0.7074, 0.777], ["B", 0.5997, 0.7602, 0.7135], ["B", 0.7323, 0.0626, 0.643], ["N", 0.8557, 0.8356, 0.7741], ["N", 0.2222, 0.8482, 0.6343], ["B", 0.1396, 0.983, 0.8253], ["O", 0.4506, 0.0195, 0.8276], ["B", 0.4265, 0.7986, 0.6953], ["N", 0.5603, 0.8743, 0.8259], ["B", 0.6677, 0.387, 0.8004], ["B", 0.3457, 0.9647, 0.9026], ["B", 0.544, 0.4527, 0.7666], ["B", 0.9805, 0.4599, 0.7987], ["N", 0.6714, 0.3412, 0.8292], ["N", 0.5279, 0.951, 0.6958], ["B", 0.1606, 0.5582, 0.9467], ["B", 0.6665, 0.8002, 0.6624], ["N", 0.2041, 0.4152, 0.745], ["N", 0.1205, 0.384, 0.6284], ["B", 0.3751, 0.0473, 0.809], ["N", 0.8845, 0.1514, 0.6301], ["B", 0.6087, 0.3835, 0.8512], ["N", 0.2992, 0.6754, 0.9592], ["B", 0.4333, 0.6728, 0.953], ["B", 0.4377, 0.593, 0.6369], ["B", 0.9314, 0.3304, 0.9483], ["O", 0.3881, 0.0478, 0.7807], ["O", 0.9831, 0.4714, 0.8773], ["N", 0.6979, 0.7737, 0.6914], ["O", 0.8202, 0.1781, 0.8769], ["N", 0.1192, 0.2698, 0.7009], ["B", 0.1893, 0.9639, 0.9574], ["N", 0.5539, 0.3199, 0.8802], ["B", 0.1923, 0.8509, 0.8635], ["B", 0.4649, 0.3173, 0.7237], ["B", 0.3135, 0.998, 0.6384], ["N", 0.3384, 0.6333, 0.629], ["B", 0.8403, 0.4609, 0.7038], ["B", 0.4253, 0.9459, 0.6757], ["B", 0.3732, 0.1875, 0.9297], ["O", 0.845, 0.7094, 0.9605], ["O", 0.6075, 0.0409, 0.6255], ["O", 0.6858, 0.2268, 0.9067], ["N", 0.3356, 0.3566, 0.9727], ["B", 0.0257, 0.4569, 0.9035], ["N", 0.8606, 0.8009, 0.7284], ["N", 0.9497, 0.8415, 0.6776], ["B", 0.9986, 0.264, 0.7725], ["N", 0.4571, 0.8666, 0.7636], ["N", 0.0072, 0.2094, 0.7978], ["B", 0.454, 0.0824, 0.9469], ["N", 0.1976, 0.8402, 0.963], ["B", 0.8014, 0.2903, 0.6704], ["N", 0.7418, 0.3706, 0.6808], ["O", 0.5646, 0.6996, 0.6471], ["N", 0.5395, 0.5325, 0.8934], ["B", 0.5772, 0.5393, 0.8158], ["B", 0.9275, 0.7904, 0.7538], ["N", 0.4423, 0.113, 0.9154], ["B", 0.774, 0.8233, 0.7491], ["O", 0.6254, 0.2734, 0.6352], ["N", 0.5861, 0.4983, 0.8443], ["B", 0.5696, 0.222, 0.8975], ["O", 0.9723, 0.5533, 0.6914], ["O", 0.7088, 0.0048, 0.9346], ["O", 0.0098, 0.5931, 0.7958], ["N", 0.7488, 0.9399, 0.6504], ["N", 0.9411, 0.3569, 0.662], ["N", 0.9066, 0.3516, 0.82], ["O", 0.5637, 0.4178, 0.6634], ["N", 0.9514, 0.1475, 0.8416], ["N", 0.4082, 0.324, 0.9235], ["B", 0.6925, 0.0963, 0.9515], ["N", 0.6121, 0.7735, 0.9101], ["B", 0.5765, 0.5867, 0.865], ["B", 0.3223, 0.1639, 0.6862], ["B", 0.8149, 0.2408, 0.8997], ["B", 0.6665, 0.0598, 0.693], ["B", 0.9885, 0.2963, 0.641], ["B", 0.4287, 0.3765, 0.6544], ["N", 0.1057, 0.859, 0.842], ["N", 0.4363, 0.0478, 0.6568], ["N", 0.4437, 0.4982, 0.7641], ["N", 0.1296, 0.595, 0.6514], ["N", 0.3699, 0.3714, 0.7185], ["N", 0.4189, 0.1839, 0.7092], ["B", 0.632, 0.8588, 0.9345], ["B", 0.5606, 0.7515, 0.8304], ["O", 0.708, 0.0463, 0.7571], ["O", 0.2979, 0.9686, 0.8768], ["N", 0.5492, 0.0634, 0.9616], ["N", 0.3267, 0.0971, 0.9555], ["B", 0.4972, 0.3905, 0.8979], ["N", 0.1552, 0.7174, 0.8755], ["B", 0.5298, 0.623, 0.9138], ["N", 0.4184, 0.456, 0.6313], ["N", 0.5688, 0.3765, 0.7453], ["B", 0.5807, 0.1287, 0.6458], ["O", 0.8774, 0.7382, 0.8179], ["B", 0.6722, 0.8262, 0.8809], ["B", 0.2094, 0.7075, 0.9024], ["O", 0.7225, 0.3486, 0.7785], ["O", 0.3092, 0.9474, 0.7356], ["B", 0.2245, 0.7473, 0.6539], ["N", 0.3076, 0.8362, 0.9176], ["O", 0.4584, 0.7048, 0.7057], ["B", 0.9692, 0.7375, 0.8369], ["B", 0.8364, 0.8007, 0.699], ["B", 0.015, 0.5073, 0.6691], ["O", 0.6975, 0.1296, 0.824], ["N", 0.5245, 0.6336, 0.8097], ["B", 0.4333, 0.5856, 0.7854], ["B", 0.9537, 0.2498, 0.8221], ["B", 0.752, 0.2693, 0.8258], ["N", 0.056, 0.962, 0.9592], ["N", 0.5991, 0.7217, 0.8585], ["B", 0.0826, 0.9273, 0.6862], ["N", 0.6049, 0.4686, 0.794], ["B", 0.0234, 0.5993, 0.8666], ["N", 0.5649, 0.7923, 0.9608], ["N", 0.021, 0.9878, 0.813], ["B", 0.856, 0.0826, 0.8652], ["N", 0.9744, 0.965, 0.6313], ["N", 0.933, 0.3315, 0.9179], ["B", 0.9091, 0.8553, 0.8023], ["N", 0.3192, 0.8015, 0.6778], ["N", 0.3115, 0.6048, 0.7821], ["O", 0.0501, 0.4221, 0.7776], ["B", 0.2578, 0.309, 0.6963], ["N", 0.0491, 0.4524, 0.9626], ["B", 0.8137, 0.1191, 0.7377], ["B", 0.1949, 0.4914, 0.7676], ["B", 0.3841, 0.4116, 0.945], ["B", 0.3527, 0.9287, 0.7634], ["B", 0.1953, 0.5303, 0.6361], ["B", 0.3203, 0.0413, 0.7175], ["B", 0.6448, 0.3614, 0.661], ["B", 0.2807, 0.7976, 0.9483], ["O", 0.0166, 0.746, 0.7592], ["B", 0.7058, 0.3824, 0.7501], ["O", 0.8718, 0.7053, 0.633], ["N", 0.8156, 0.4366, 0.7317], ["O", 0.7804, 0.1028, 0.7094], ["N", 0.6997, 0.1407, 0.6661], ["B", 0.9475, 0.8306, 0.957], ["O", 0.2937, 0.0957, 0.6259], ["B", 0.8863, 0.0178, 0.6385]]}, "structure_after_r2scan": {"lattice_angstrom": [[9.567, 5.524, 0.0], [-9.567, 5.524, 0.0], [0.0, 0.0, 47.433]], "sites_fractional": [["Ga", 0.003, 0.4929, 0.5887], ["Ga", 0.1679, 0.8289, 0.5943], ["Ga", 0.0071, 0.9977, 0.5925], ["Ga", 0.1792, 0.3418, 0.5961], ["Ga", 0.3337, 0.6632, 0.5904], ["Ga", 0.3282, 0.1579, 0.5898], ["Ga", 0.4879, 0.4881, 0.5926], ["Ga", 0.6702, 0.8347, 0.5927], ["Ga", 0.5073, 0.9991, 0.587], ["Ga", 0.6604, 0.3229, 0.5927], ["Ga", 0.8376, 0.6712, 0.5942], ["Ga", 0.8417, 0.164, 0.5883], ["N", 0.1655, 0.664, 0.5782], ["N", 0.3366, 0.9929, 0.577], ["N", 0.1655, 0.1705, 0.5788], ["N", 0.3328, 0.4989, 0.5757], ["N", 0.5036, 0.8291, 0.5779], ["N", 0.4991, 0.3279, 0.5787], ["N", 0.6641, 0.6619, 0.5812], ["N", 0.8347, 0.9932, 0.5769], ["N", 0.6749, 0.1706, 0.5764], ["N", 0.8314, 0.4968, 0.582], ["N", 0.0046, 0.8309, 0.5783], ["N", 0.0016, 0.3305, 0.5758], ["Ga", 0.1672, 0.6676, 0.5368], ["Ga", 0.3326, 0.9985, 0.5364], ["Ga", 0.1653, 0.1685, 0.5376], ["Ga", 0.332, 0.4986, 0.5363], ["Ga", 0.5006, 0.8316, 0.5364], ["Ga", 0.4996, 0.333, 0.5371], ["Ga", 0.6658, 0.666, 0.5382], ["Ga", 0.8334, 0.9984, 0.5363], ["Ga", 0.6687, 0.1685, 0.5358], ["Ga", 0.8326, 0.4997, 0.5377], ["Ga", 0.0012, 0.8336, 0.5374], ["Ga", 0.0012, 0.3328, 0.5359], ["N", 0.0, 0.5, 0.5233], ["N", 0.1667, 0.8333, 0.5233], ["N", 0.0, 0.0, 0.5233], ["N", 0.1667, 0.3333, 0.5233], ["N", 0.3333, 0.6667, 0.5233], ["N", 0.3333, 0.1667, 0.5233], ["N", 0.5, 0.5, 0.5233], ["N", 0.6667, 0.8333, 0.5233], ["N", 0.5, 0.0, 0.5233], ["N", 0.6667, 0.3333, 0.5233], ["N", 0.8333, 0.6667, 0.5233], ["N", 0.8333, 0.1667, 0.5233], ["Ga", 0.0, 0.5, 0.482], ["Ga", 0.1667, 0.8333, 0.482], ["Ga", 0.0, 0.0, 0.482], ["Ga", 0.1667, 0.3333, 0.482], ["Ga", 0.3333, 0.6667, 0.482], ["Ga", 0.3333, 0.1667, 0.482], ["Ga", 0.5, 0.5, 0.482], ["Ga", 0.6667, 0.8333, 0.482], ["Ga", 0.5, 0.0, 0.482], ["Ga", 0.6667, 0.3333, 0.482], ["Ga", 0.8333, 0.6667, 0.482], ["Ga", 0.8333, 0.1667, 0.482], ["N", 0.1667, 0.6667, 0.4685], ["N", 0.3333, 1.0, 0.4685], ["N", 0.1667, 0.1667, 0.4685], ["N", 0.3333, 0.5, 0.4685], ["N", 0.5, 0.8333, 0.4685], ["N", 0.5, 0.3333, 0.4685], ["N", 0.6667, 0.6667, 0.4685], ["N", 0.8333, 1.0, 0.4685], ["N", 0.6667, 0.1667, 0.4685], ["N", 0.8333, 0.5, 0.4685], ["N", 0.0, 0.8333, 0.4685], ["N", 1.0, 0.3333, 0.4685], ["Ga", 0.1667, 0.6667, 0.4273], ["Ga", 0.3333, 1.0, 0.4273], ["Ga", 0.1667, 0.1667, 0.4273], ["Ga", 0.3333, 0.5, 0.4273], ["Ga", 0.5, 0.8333, 0.4273], ["Ga", 0.5, 0.3333, 0.4273], ["Ga", 0.6667, 0.6667, 0.4273], ["Ga", 0.8333, 1.0, 0.4273], ["Ga", 0.6667, 0.1667, 0.4273], ["Ga", 0.8333, 0.5, 0.4273], ["Ga", 0.0, 0.8333, 0.4273], ["Ga", 1.0, 0.3333, 0.4273], ["N", 0.0, 0.5, 0.4138], ["N", 0.1667, 0.8333, 0.4138], ["N", 0.0, 0.0, 0.4138], ["N", 0.1667, 0.3333, 0.4138], ["N", 0.3333, 0.6667, 0.4138], ["N", 0.3333, 0.1667, 0.4138], ["N", 0.5, 0.5, 0.4138], ["N", 0.6667, 0.8333, 0.4138], ["N", 0.5, 0.0, 0.4138], ["N", 0.6667, 0.3333, 0.4138], ["N", 0.8333, 0.6667, 0.4138], ["N", 0.8333, 0.1667, 0.4138], ["Ga", 0.0, 0.5, 0.3725], ["Ga", 0.1667, 0.8333, 0.3725], ["Ga", 0.0, 0.0, 0.3725], ["Ga", 0.1667, 0.3333, 0.3725], ["Ga", 0.3333, 0.6667, 0.3725], ["Ga", 0.3333, 0.1667, 0.3725], ["Ga", 0.5, 0.5, 0.3725], ["Ga", 0.6667, 0.8333, 0.3725], ["Ga", 0.5, 0.0, 0.3725], ["Ga", 0.6667, 0.3333, 0.3725], ["Ga", 0.8333, 0.6667, 0.3725], ["Ga", 0.8333, 0.1667, 0.3725], ["N", 0.1667, 0.6667, 0.359], ["N", 0.3333, 1.0, 0.359], ["N", 0.1667, 0.1667, 0.359], ["N", 0.3333, 0.5, 0.359], ["N", 0.5, 0.8333, 0.359], ["N", 0.5, 0.3333, 0.359], ["N", 0.6667, 0.6667, 0.359], ["N", 0.8333, 1.0, 0.359], ["N", 0.6667, 0.1667, 0.359], ["N", 0.8333, 0.5, 0.359], ["N", 0.0, 0.8333, 0.359], ["N", 1.0, 0.3333, 0.359], ["H", 0.3333, 1.0, 0.3375], ["H", 0.1667, 0.1667, 0.3375], ["H", 0.3333, 0.5, 0.3375], ["H", 0.5, 0.8333, 0.3375], ["H", 0.6667, 0.6667, 0.3375], ["H", 0.6667, 0.1667, 0.3375], ["H", 0.8333, 0.5, 0.3375], ["H", 0.0, 0.8333, 0.3375], ["H", 1.0, 0.3333, 0.3375], ["Ga", 0.0091, 0.4937, 0.9991], ["Ga", 0.1688, 0.8351, 0.003], ["Ga", 0.0038, 0.0027, 0.0005], ["Ga", 0.1834, 0.3447, 0.9986], ["Ga", 0.328, 0.6774, 0.0018], ["Ga", 0.3349, 0.1868, 0.9958], ["Ga", 0.4822, 0.4911, 0.0001], ["Ga", 0.6493, 0.8301, 0.9965], ["Ga", 0.5025, 0.013, 0.0005], ["Ga", 0.6706, 0.3324, 0.0024], ["Ga", 0.8295, 0.6669, 0.0012], ["Ga", 0.8369, 0.1751, 0.0002], ["N", 0.1602, 0.666, 0.0148], ["N", 0.3344, 0.0111, 0.0133], ["N", 0.1656, 0.1683, 0.0132], ["N", 0.3331, 0.5161, 0.0156], ["N", 0.4952, 0.8422, 0.0141], ["N", 0.5049, 0.3358, 0.0136], ["N", 0.6579, 0.6638, 0.0109], ["N", 0.8282, 0.9961, 0.0097], ["N", 0.6706, 0.1696, 0.0158], ["N", 0.8404, 0.5025, 0.0112], ["N", 0.9974, 0.8328, 0.0143], ["N", 0.0078, 0.3301, 0.0144], ["Ga", 0.1659, 0.666, 0.0556], ["Ga", 0.3349, 0.0031, 0.0542], ["Ga", 0.1674, 0.1673, 0.0544], ["Ga", 0.3326, 0.5017, 0.0557], ["Ga", 0.4994, 0.8347, 0.0549], ["Ga", 0.4994, 0.3324, 0.0549], ["Ga", 0.6643, 0.6662, 0.0538], ["Ga", 0.8319, 0.9992, 0.0535], ["Ga", 0.6667, 0.1661, 0.0559], ["Ga", 0.8351, 0.5004, 0.0545], ["Ga", 1.0, 0.8336, 0.0553], ["Ga", 0.0015, 0.3324, 0.0548], ["N", 0.0, 0.5, 0.0682], ["N", 0.1667, 0.8333, 0.0682], ["N", 0.0, 0.0, 0.0682], ["N", 0.1667, 0.3333, 0.0682], ["N", 0.3333, 0.6667, 0.0682], ["N", 0.3333, 0.1667, 0.0682], ["N", 0.5, 0.5, 0.0682], ["N", 0.6667, 0.8333, 0.0682], ["N", 0.5, 0.0, 0.0682], ["N", 0.6667, 0.3333, 0.0682], ["N", 0.8333, 0.6667, 0.0682], ["N", 0.8333, 0.1667, 0.0682], ["Ga", 0.0, 0.5, 0.1095], ["Ga", 0.1667, 0.8333, 0.1095], ["Ga", 0.0, 0.0, 0.1095], ["Ga", 0.1667, 0.3333, 0.1095], ["Ga", 0.3333, 0.6667, 0.1095], ["Ga", 0.3333, 0.1667, 0.1095], ["Ga", 0.5, 0.5, 0.1095], ["Ga", 0.6667, 0.8333, 0.1095], ["Ga", 0.5, 0.0, 0.1095], ["Ga", 0.6667, 0.3333, 0.1095], ["Ga", 0.8333, 0.6667, 0.1095], ["Ga", 0.8333, 0.1667, 0.1095], ["N", 0.1667, 0.6667, 0.123], ["N", 0.3333, 1.0, 0.123], ["N", 0.1667, 0.1667, 0.123], ["N", 0.3333, 0.5, 0.123], ["N", 0.5, 0.8333, 0.123], ["N", 0.5, 0.3333, 0.123], ["N", 0.6667, 0.6667, 0.123], ["N", 0.8333, 1.0, 0.123], ["N", 0.6667, 0.1667, 0.123], ["N", 0.8333, 0.5, 0.123], ["N", 0.0, 0.8333, 0.123], ["N", 1.0, 0.3333, 0.123], ["Ga", 0.1667, 0.6667, 0.1643], ["Ga", 0.3333, 1.0, 0.1643], ["Ga", 0.1667, 0.1667, 0.1643], ["Ga", 0.3333, 0.5, 0.1643], ["Ga", 0.5, 0.8333, 0.1643], ["Ga", 0.5, 0.3333, 0.1643], ["Ga", 0.6667, 0.6667, 0.1643], ["Ga", 0.8333, 1.0, 0.1643], ["Ga", 0.6667, 0.1667, 0.1643], ["Ga", 0.8333, 0.5, 0.1643], ["Ga", 0.0, 0.8333, 0.1643], ["Ga", 1.0, 0.3333, 0.1643], ["N", 0.0, 0.5, 0.1778], ["N", 0.1667, 0.8333, 0.1778], ["N", 0.0, 0.0, 0.1778], ["N", 0.1667, 0.3333, 0.1778], ["N", 0.3333, 0.6667, 0.1778], ["N", 0.3333, 0.1667, 0.1778], ["N", 0.5, 0.5, 0.1778], ["N", 0.6667, 0.8333, 0.1778], ["N", 0.5, 0.0, 0.1778], ["N", 0.6667, 0.3333, 0.1778], ["N", 0.8333, 0.6667, 0.1778], ["N", 0.8333, 0.1667, 0.1778], ["Ga", 0.0, 0.5, 0.219], ["Ga", 0.1667, 0.8333, 0.219], ["Ga", 0.0, 0.0, 0.219], ["Ga", 0.1667, 0.3333, 0.219], ["Ga", 0.3333, 0.6667, 0.219], ["Ga", 0.3333, 0.1667, 0.219], ["Ga", 0.5, 0.5, 0.219], ["Ga", 0.6667, 0.8333, 0.219], ["Ga", 0.5, 0.0, 0.219], ["Ga", 0.6667, 0.3333, 0.219], ["Ga", 0.8333, 0.6667, 0.219], ["Ga", 0.8333, 0.1667, 0.219], ["N", 0.1667, 0.6667, 0.2325], ["N", 0.3333, 1.0, 0.2325], ["N", 0.1667, 0.1667, 0.2325], ["N", 0.3333, 0.5, 0.2325], ["N", 0.5, 0.8333, 0.2325], ["N", 0.5, 0.3333, 0.2325], ["N", 0.6667, 0.6667, 0.2325], ["N", 0.8333, 1.0, 0.2325], ["N", 0.6667, 0.1667, 0.2325], ["N", 0.8333, 0.5, 0.2325], ["N", 0.0, 0.8333, 0.2325], ["N", 1.0, 0.3333, 0.2325], ["H", 0.3333, 1.0, 0.254], ["H", 0.1667, 0.1667, 0.254], ["H", 0.3333, 0.5, 0.254], ["H", 0.5, 0.8333, 0.254], ["H", 0.6667, 0.6667, 0.254], ["H", 0.6667, 0.1667, 0.254], ["H", 0.8333, 0.5, 0.254], ["H", 0.0, 0.8333, 0.254], ["H", 1.0, 0.3333, 0.254], ["N", 0.2734, 0.2641, 0.669], ["B", 0.3085, 0.7546, 0.7758], ["N", 0.6158, 0.8246, 0.7408], ["N", 0.1347, 0.5836, 0.9159], ["O", 0.9024, 0.6285, 0.8519], ["B", 0.9119, 0.827, 0.6454], ["N", 0.2072, 0.7989, 0.7773], ["N", 0.1853, 0.0141, 0.6929], ["O", 0.2505, 0.0914, 0.821], ["N", 0.7659, 0.9552, 0.8719], ["N", 0.9267, 0.2302, 0.7429], ["B", 0.5668, 0.9178, 0.7546], ["B", 0.5412, 0.0085, 0.8245], ["B", 0.9745, 0.1148, 0.8147], ["N", 0.4307, 0.5637, 0.9375], ["N", 0.815, 0.2219, 0.9625], ["B", 0.0564, 0.3126, 0.7254], ["B", 0.3109, 0.4449, 0.7395], ["B", 0.0608, 0.7199, 0.7774], ["B", 0.5716, 0.7667, 0.7128], ["B", 0.7038, 0.0493, 0.6402], ["N", 0.8265, 0.848, 0.7737], ["N", 0.1964, 0.8444, 0.634], ["B", 0.1147, 0.995, 0.8256], ["O", 0.4225, 0.0241, 0.8273], ["B", 0.3948, 0.7966, 0.6959], ["N", 0.5357, 0.8815, 0.8237], ["B", 0.6368, 0.3941, 0.7979], ["B", 0.333, 0.9742, 0.9018], ["B", 0.5106, 0.4605, 0.7649], ["B", 0.9519, 0.4702, 0.7978], ["N", 0.6429, 0.3484, 0.8266], ["N", 0.4978, 0.9485, 0.6958], ["B", 0.158, 0.5648, 0.9452], ["B", 0.6357, 0.7848, 0.6602], ["N", 0.1724, 0.4275, 0.7427], ["N", 0.0985, 0.379, 0.6285], ["B", 0.3487, 0.0585, 0.8094], ["N", 0.8617, 0.1404, 0.6296], ["B", 0.5825, 0.3898, 0.8488], ["N", 0.2982, 0.6837, 0.9576], ["B", 0.432, 0.6801, 0.952], ["B", 0.4104, 0.5753, 0.6362], ["B", 0.9306, 0.3341, 0.9473], ["O", 0.3607, 0.0609, 0.781], ["O", 0.9545, 0.4847, 0.879], ["N", 0.6726, 0.7875, 0.69], ["O", 0.8026, 0.1874, 0.8761], ["N", 0.0866, 0.2821, 0.6987], ["B", 0.1903, 0.9717, 0.957], ["N", 0.5385, 0.3267, 0.8784], ["B", 0.1641, 0.8639, 0.8645], ["B", 0.4324, 0.3265, 0.7221], ["B", 0.2894, 0.9939, 0.6382], ["N", 0.3176, 0.6254, 0.6294], ["B", 0.8037, 0.4532, 0.7009], ["B", 0.3961, 0.942, 0.6757], ["B", 0.3709, 0.1956, 0.9293], ["O", 0.8494, 0.7132, 0.9602], ["O", 0.5809, 0.0314, 0.6237], ["O", 0.6814, 0.251, 0.9064], ["N", 0.3361, 0.362, 0.9725], ["B", 0.0098, 0.4687, 0.9035], ["N", 0.8323, 0.811, 0.7278], ["N", 0.9212, 0.84, 0.6774], ["B", 0.9709, 0.2784, 0.7707], ["N", 0.4292, 0.8768, 0.7638], ["N", 0.9836, 0.222, 0.7956], ["B", 0.4525, 0.0895, 0.9457], ["N", 0.1986, 0.8483, 0.9626], ["B", 0.7716, 0.2764, 0.6685], ["N", 0.7062, 0.3506, 0.6788], ["O", 0.5372, 0.6657, 0.6484], ["N", 0.5241, 0.5383, 0.892], ["B", 0.5422, 0.5425, 0.8141], ["B", 0.8975, 0.8006, 0.7538], ["N", 0.4372, 0.1214, 0.9142], ["B", 0.7459, 0.8349, 0.7487], ["O", 0.6005, 0.261, 0.6328], ["N", 0.5516, 0.4998, 0.8424], ["B", 0.5615, 0.2342, 0.896], ["O", 0.9337, 0.5467, 0.6875], ["O", 0.7055, 0.0119, 0.933], ["O", 0.9833, 0.6039, 0.7958], ["N", 0.7093, 0.9104, 0.6408], ["N", 0.9102, 0.3498, 0.6594], ["N", 0.878, 0.3587, 0.8185], ["O", 0.5276, 0.3977, 0.6601], ["N", 0.9303, 0.1593, 0.8397], ["N", 0.4068, 0.3325, 0.9234], ["B", 0.6909, 0.1024, 0.9503], ["N", 0.6003, 0.7796, 0.9086], ["B", 0.5478, 0.5902, 0.8632], ["B", 0.2866, 0.1651, 0.6862], ["B", 0.8045, 0.2536, 0.899], ["B", 0.6384, 0.0523, 0.6923], ["B", 0.9651, 0.2881, 0.6408], ["B", 0.3921, 0.3596, 0.6525], ["N", 0.0796, 0.8711, 0.8426], ["N", 0.4126, 0.0426, 0.6557], ["N", 0.4094, 0.5044, 0.7624], ["N", 0.1015, 0.5906, 0.6497], ["N", 0.3367, 0.3788, 0.7165], ["N", 0.3873, 0.1916, 0.7082], ["B", 0.6281, 0.8662, 0.9329], ["B", 0.5304, 0.7557, 0.8287], ["O", 0.6789, 0.0563, 0.756], ["O", 0.2722, 0.9811, 0.8778], ["N", 0.5482, 0.0712, 0.9604], ["N", 0.3266, 0.1047, 0.9551], ["B", 0.4868, 0.3978, 0.8968], ["N", 0.1266, 0.7304, 0.8769], ["B", 0.5202, 0.6292, 0.9126], ["N", 0.3828, 0.4356, 0.6279], ["N", 0.5381, 0.3882, 0.7431], ["B", 0.5546, 0.1167, 0.6445], ["O", 0.8546, 0.7506, 0.8174], ["B", 0.6491, 0.831, 0.8783], ["B", 0.1931, 0.7183, 0.9018], ["O", 0.6923, 0.3574, 0.776], ["O", 0.2853, 0.9591, 0.7358], ["B", 0.1948, 0.7433, 0.6541], ["N", 0.3003, 0.8455, 0.9162], ["O", 0.4297, 0.7031, 0.7048], ["B", 0.9434, 0.75, 0.8372], ["B", 0.8088, 0.8093, 0.6987], ["B", 0.9816, 0.5003, 0.6665], ["O", 0.6701, 0.1367, 0.8241], ["N", 0.4915, 0.6389, 0.808], ["B", 0.3989, 0.5915, 0.7837], ["B", 0.9288, 0.2604, 0.8202], ["B", 0.7243, 0.2771, 0.8245], ["N", 0.0561, 0.9681, 0.9591], ["N", 0.5661, 0.724, 0.8571], ["B", 0.0535, 0.9263, 0.6865], ["N", 0.5728, 0.4754, 0.792], ["B", 0.9941, 0.6131, 0.8682], ["N", 0.5648, 0.8, 0.9598], ["N", 0.9989, 0.9999, 0.8119], ["B", 0.8333, 0.0914, 0.8629], ["N", 0.9578, 0.9614, 0.6313], ["N", 0.9264, 0.3386, 0.9172], ["B", 0.8844, 0.8677, 0.8018], ["N", 0.2865, 0.7986, 0.6783], ["N", 0.2789, 0.6131, 0.7805], ["O", 0.018, 0.4327, 0.7757], ["B", 0.2238, 0.3161, 0.6948], ["N", 0.0517, 0.4551, 0.9617], ["B", 0.7848, 0.1261, 0.7367], ["B", 0.1628, 0.5023, 0.7657], ["B", 0.3832, 0.4188, 0.9445], ["B", 0.3257, 0.9404, 0.7641], ["B", 0.1721, 0.5264, 0.6364], ["B", 0.296, 0.0497, 0.7172], ["B", 0.6109, 0.3439, 0.6591], ["B", 0.2799, 0.8066, 0.9468], ["O", 0.9859, 0.7557, 0.7595], ["B", 0.6722, 0.39, 0.7478], ["O", 0.8527, 0.7013, 0.6328], ["N", 0.7803, 0.4408, 0.7288], ["O", 0.7537, 0.1019, 0.7082], ["N", 0.6738, 0.1248, 0.664], ["B", 0.9503, 0.8353, 0.9566], ["O", 0.2698, 0.0901, 0.6246], ["B", 0.8616, 0.0058, 0.6356]]}, "definitions": "The barrier for holes is the channel's valence edge less the insulator's, and that for electrons is the insulator's conduction edge less the channel's. By our own rule, the glass's valence edge passes over one filled level for every 20 anions, which in oxides usually puts it 0.2 to 0.7 eV under the highest, and with nitrogen can put it further. Its conduction edge passes over up to as many empty levels that are spread over fewer than ten atoms.", "notes_on_the_results": {"why_null": "Most of this design's stacks have no gap, so charge can cross their interfaces and pin the line-up. The mean barriers are left null, as are those of each stack with no gap."}, "run_times": ["r²SCAN and HSE06 on the channel's crystal (4 atoms): 11 s on 16 vCPUs (Intel Xeon).", "melt, quench and vibrations of the glass with PET-MAD, 6 runs (150 atoms): 3,141 to 7,347 s each on 4 vCPUs (AMD EPYC).", "r²SCAN relaxation of the glass in the DFT code, 6 runs (150 atoms): 185 to 853 s each on 16 vCPUs (AMD EPYC, Intel Xeon).", "levels of the glass in the DFT code, once with HSE06 and twice with dielectric-dependent PBE0, 6 runs (150 atoms): 237 to 1,122 s each on 16 vCPUs (AMD EPYC, Intel Xeon).", "melt and quench of the insulator on the channel with PET-MAD, 10 runs (333 atoms): 747 to 1,973 s each on 16 vCPUs (AMD EPYC, Intel Xeon).", "r²SCAN relaxation of the stack in the DFT code, 10 runs (423 atoms): 616 to 1,355 s each on 16 vCPUs (Intel Xeon)."]}